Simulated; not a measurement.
{"case": "C in place of P at the interface of Au(001) on InP(001)", "method": "The results below are calculated by density functional theory, and not measured. Each follows the name of its functional. The learned potential PET-MAD relaxed 54 starting structures. From its lowest and displacements of the best, r²SCAN in our DFT code (PAW, 500 eV, Gaussian smearing of 0.1 eV) relaxed 12 to 0.02 eV/Å on a shifted 3×3 k-mesh, and gave the listed sites' values on 5×5. The slab has a dipole correction. Its two ends are held, at the distance that PET-MAD's relaxation or else the clean cell gave, unless r²SCAN's stress across it was over 0.3 GPa and so reset that. HSE06, also in our DFT code, ran on the whole cell at r²SCAN's structures. Its value is its difference from r²SCAN on 3×3, added to r²SCAN's. Taking that on 2×2 instead moves the energies and shifts that are given by up to 0.03 eV. For 3 of HSE06's sites our DFT code warned that a state with a gap or unpaired electrons might lie lower, which wasn't pursued. Band edges are the bulk crystal's in the same functional, placed in the cell by the potential at its atoms. For the lower density, only each region's lowest site, and any undistorted rival of a distorted one, were relaxed again by r²SCAN in a wider cell, with spin where they had it and values on 3×3. The meshes leave a change of under about 0.03 eV between the densities unresolved. A site has spin only where a moment is given. Nothing has spin–orbit coupling.", "check_against_measurements": "Too few measurements were found to check this method on compounds: r²SCAN missed 5 measured shifts of the barrier, all but one by hydrogen at an unknown density, by 0.06 eV (root mean square), against 0.14 eV for guessing no change. At contacts on Si and Ge the same method failed its checks of both segregation energies and shifts. No measurement tested a segregation or partition energy at a contact on a compound, which site is lowest, the barriers themselves, or any value in HSE06 or at the lower density.", "numerical_checks": "In 24 cases at contacts, r²SCAN single points in VASP came within 0.08 eV of our DFT code's for one segregation energy each and any shift, and a finer k-mesh moved those by up to 0.04 eV. A longer search found no lower site for that energy but for a form of Se in Si that only a dense sheet can take. A slab thinner by a fifth moved four dopants' energies at one contact by up to 0.07 eV from the semiconductor's interior and 0.13 eV from the metal's.", "limits": "This is one ordered interface at 0 K, with one dopant atom in each cell. It has no steps, dislocations, vacancies, clusters or second phases, which can dominate a real sample, and nothing tests whether so much of the dopant would dissolve.", "interface": "Calculated figures here are r²SCAN's, unless another method is named. Au (fcc, space group Fm-3m, with a = 4.12 Å before straining) is laid with its (001) face on InP(001), and its [1 0 0] direction along the semiconductor's [1 1 0]. The semiconductor has r²SCAN's own lattice, and the contact is strained to fit it, by +1.3% both along that direction and across it. This orientation was picked because it fits a small cell, and needn't be the one in which a real film grows. The InP ends in a plane of 4 In. The next plane has 8 Au, and the one over it 8 Au. The bonds from the semiconductor to the contact, up to 1.2 times the sum of the covalent radii, are 16 In–Au of 2.78 to 2.93 Å. The slab has 28 Å of the semiconductor under 14 Å of the contact. The contact's far face is held on the strained crystal's sites, and is bare. Hydrogen closes 6 of the 8 bonds of the semiconductor's far face, and lone pairs fill the rest. The learned potential PET-MAD searched over where each crystal ends and how the two lie, with single atoms of Au added or removed, and r²SCAN relaxed 10 of its lowest structures. The lowest of those was taken, with chemical potentials in the middle of their range. Short anneals with that potential then found no lower arrangement of the same atoms. The search may have missed a lower structure, and kept only abrupt ones, so any mixing or further reaction of the two crystals is left out. The structure wasn't compared with a measured one.", "definitions": "The segregation energy is that of the cell with C on the lowest site found at the interface, less that with it on the lowest found in one side's interior, both in place of P. It is negative where the dopant prefers the interface, which reaches from about 5.7 Å under the boundary to 4.1 Å over it. The boundary is the height at which InP, below, meets Au. The energies in sites count from that lowest site at the interface. Every cell is neutral and has one dopant, so in an interior too the dopants form a sheet. Its carriers can pass to the other side, 1 to 2 nm away, so that reference isn't a bulk crystal's at a set Fermi level. The shift is the doped cell's barrier for electrons less the clean cell's, from the electrostatic potential at the deep atoms of each side, so that it includes any band bending in the first 1 to 2 nm. The barrier for holes changes by as much the other way. A barrier lies between the Fermi level and a band edge of bulk InP, and is negative where the Fermi level is in that band. It wasn't tried in place of In or Au or as an interstitial, where it may lie lower.", "warnings": ["Some of these results are doubtful; see the notes after them."], "dopant_density_in_1e14_per_cm2": 1.43, "segregation_energy_eV": {"from the interior of InP": {"r2SCAN": -0.61, "HSE06": -0.75}}, "electron_barrier_shift_eV": {"r2SCAN": 0.23, "HSE06": 0.25}, "lowest_site_at_the_interface": {"relaxed_in": "r2SCAN", "place": "the second atomic layer of InP", "sort": "in place of P", "height_over_the_boundary_A": -2.5, "neighbours": "4 In at 2.23 to 2.24 Å", "replaces_atom": 73}, "barriers_eV": {"r2SCAN": {"clean": {"for electrons": 0.35, "for holes": 0.68}, "doped": {"for electrons": 0.58, "for holes": 0.45}}, "HSE06": {"clean": {"for electrons": 0.46, "for holes": 0.89}, "doped": {"for electrons": 0.71, "for holes": 0.64}}}, "at_a_lower_density_in_r2SCAN": {"dopant_density_in_1e14_per_cm2": 0.72, "segregation_energy_eV": {"from the interior of InP": -0.41}, "electron_barrier_shift_eV": 0.13, "neighbours_at_the_interface": "4 In at 2.22 to 2.23 Å"}, "sites": [{"relaxed_in": "r2SCAN", "place": "the interior of InP", "sort": "in place of P", "height_over_the_boundary_A": -14.3, "neighbours": "4 In at 2.22 to 2.23 Å", "replaces_atom": 38, "counts_as_the_interface": false, "energy_eV": {"r2SCAN": 0.61, "HSE06": 0.75}, "raises_the_upper_ends_levels_against_the_lowers_by_eV": {"r2SCAN": -0.71}}, {"relaxed_in": "r2SCAN", "place": "the sixth atomic layer of InP", "sort": "in place of P", "height_over_the_boundary_A": -8.4, "neighbours": "4 In at 2.22 to 2.24 Å", "replaces_atom": 42, "counts_as_the_interface": false, "energy_eV": {"r2SCAN": 0.4}, "raises_the_upper_ends_levels_against_the_lowers_by_eV": {"r2SCAN": -0.68}}, {"relaxed_in": "r2SCAN", "place": "the fourth atomic layer of InP", "sort": "in place of P", "height_over_the_boundary_A": -5.5, "neighbours": "4 In at 2.21 to 2.24 Å", "replaces_atom": 71, "counts_as_the_interface": true, "energy_eV": {"r2SCAN": 0.17, "HSE06": 0.2}, "electron_barrier_shift_eV": {"r2SCAN": 0.64, "HSE06": 0.74}}, {"relaxed_in": "r2SCAN", "place": "the second atomic layer of InP", "sort": "in place of P", "height_over_the_boundary_A": -2.5, "neighbours": "4 In at 2.23 to 2.24 Å", "replaces_atom": 73, "counts_as_the_interface": true, "energy_eV": {"r2SCAN": 0.0, "HSE06": 0.0}, "electron_barrier_shift_eV": {"r2SCAN": 0.23, "HSE06": 0.25}}], "change_in_an_electrons_potential_energy": {"about": "In r²SCAN, with the dopant on that lowest site: the median over the other atoms in slices of 4 Å, against the deep atoms of InP.", "height_over_the_boundary_A": [-29, -26, -22, -18, -14, -10, -6, -2, 2, 6, 10, 14], "eV": [0.0, 0.0, 0.0, 0.0, 0.0, 0.0, 0.02, -0.11, -0.22, -0.23, -0.23, -0.23]}, "structures": {"about": "Cartesian positions in Å, both relaxed in r²SCAN. The doped one has the lowest site at the interface, and began from PET-MAD's relaxed structure. Atoms count from 1.", "cell": [[8.3535, 0.0, 0.0], [0.0, 8.3535, 0.0], [0.0, 0.0, 58.1638]], "boundary_z": 36.5, "held_atoms": [1, 2, 8, 9, 15, 16, 22, 23, 29, 30, 31, 32, 33, 34, 114, 115, 119, 120, 124, 125, 129, 130, 134, 135, 139, 140, 144, 145, 149, 150], "clean": ["P 4.171 6.384 7.728", "In 6.073 2.080 9.005", "P 6.258 4.172 10.475", "In 8.348 0.027 11.955", "P 8.349 2.090 13.452", "In 2.071 6.266 14.910", "P 2.084 0.001 16.388", "P 4.171 1.966 7.344", "In 6.446 6.257 9.005", "P 6.262 8.349 10.475", "In 8.348 4.154 11.955", "P 8.349 6.267 13.412", "In 2.096 2.089 14.910", "P 2.084 4.177 16.387", "P 8.348 6.140 7.344", "In 2.270 2.080 9.005", "P 2.085 4.172 10.475", "In 4.172 8.331 11.954", "P 4.172 2.090 13.412", "In 6.273 6.266 14.910", "P 6.261 0.001 16.388", "P 8.348 2.206 7.728", "In 1.896 6.257 9.005", "P 2.082 8.349 10.475", "In 4.172 4.204 11.955", "P 4.172 6.267 13.452", "In 6.248 2.089 14.910", "P 6.261 4.177 16.388", "H 4.171 7.615 7.033", "H 4.171 5.523 6.611", "H 4.171 3.371 7.124", "H 8.348 7.545 7.121", "H 8.348 3.435 7.030", "H 8.348 1.341 6.614", "In 4.173 4.180 17.865", "P 4.173 6.265 19.346", "In 6.260 2.088 20.821", "P 6.262 4.176 22.299", "In 8.350 -0.001 23.777", "P 8.350 2.087 25.255", "In 2.085 6.263 26.733", "P 2.086 -0.002 28.211", "In 4.174 4.174 29.689", "In 4.173 8.350 17.865", "P 4.173 2.088 19.341", "In 6.263 6.264 20.821", "P 6.262 -0.001 22.299", "In 8.350 4.175 23.777", "P 8.350 6.264 25.255", "In 2.086 2.086 26.733", "P 2.086 4.175 28.211", "In 4.174 -0.003 29.689", "In 8.349 4.174 17.865", "P 8.350 6.265 19.341", "In 2.086 2.088 20.821", "P 2.085 4.176 22.299", "In 4.173 -0.002 23.777", "P 4.174 2.087 25.255", "In 6.262 6.263 26.733", "P 6.262 -0.002 28.211", "In 8.351 4.174 29.689", "In 8.349 0.003 17.865", "P 8.350 2.088 19.346", "In 2.083 6.264 20.821", "P 2.085 -0.001 22.299", "In 4.173 4.176 23.777", "P 4.174 6.264 25.255", "In 6.262 2.086 26.733", "P 6.262 4.175 28.211", "In 8.351 -0.003 29.689", "P 8.351 6.262 31.167", "In 2.086 2.085 32.646", "P 2.086 4.173 34.131", "In 4.175 8.349 35.672", "P 4.174 6.262 31.167", "In 6.263 2.085 32.646", "P 6.263 4.174 34.131", "In 8.351 8.350 35.672", "Au 2.087 8.349 37.694", "Au -0.001 8.348 39.647", "Au 6.264 8.348 41.641", "Au -0.001 2.084 37.509", "Au 6.264 2.083 39.666", "Au 4.176 2.083 41.650", "Au 6.264 8.349 37.694", "Au 4.176 8.348 39.647", "Au 2.088 8.348 41.641", "Au 4.175 2.084 37.509", "Au 2.087 2.083 39.666", "Au -0.001 2.083 41.650", "P 8.351 2.086 31.167", "In 2.086 6.262 32.646", "P 2.086 8.350 34.131", "In 4.175 4.173 35.672", "P 4.174 2.086 31.167", "In 6.263 6.262 32.646", "P 6.263 8.350 34.131", "In 8.352 4.173 35.672", "Au 2.087 4.172 37.694", "Au -0.001 4.172 39.647", "Au 6.264 4.171 41.641", "Au -0.001 6.261 37.509", "Au 6.264 6.260 39.666", "Au 4.176 6.259 41.650", "Au 6.264 4.172 37.694", "Au 4.176 4.172 39.647", "Au 2.088 4.171 41.641", "Au 4.175 6.261 37.509", "Au 2.087 6.260 39.666", "Au -0.001 6.259 41.650", "Au 2.088 2.082 43.654", "Au 0.000 2.081 45.658", "Au 6.265 2.080 47.652", "Au 4.174 2.080 49.652", "Au 2.064 2.080 51.664", "Au 0.000 8.347 43.646", "Au 6.265 8.346 45.652", "Au 4.177 8.346 47.648", "Au 2.086 8.345 49.652", "Au 8.330 8.345 51.664", "Au 2.088 6.259 43.654", "Au 0.000 6.258 45.658", "Au 6.265 6.257 47.652", "Au 4.174 6.256 49.652", "Au 2.064 6.256 51.664", "Au 0.000 4.170 43.646", "Au 6.265 4.170 45.652", "Au 4.177 4.169 47.648", "Au 2.086 4.168 49.652", "Au 8.330 4.168 51.664", "Au 6.265 2.082 43.654", "Au 4.177 2.081 45.658", "Au 2.088 2.080 47.652", "Au 8.351 2.080 49.652", "Au 6.241 2.080 51.664", "Au 4.176 8.347 43.646", "Au 2.089 8.346 45.652", "Au 0.000 8.346 47.648", "Au 6.262 8.345 49.652", "Au 4.153 8.345 51.664", "Au 6.265 6.259 43.654", "Au 4.177 6.258 45.658", "Au 2.088 6.257 47.652", "Au 8.351 6.256 49.652", "Au 6.241 6.256 51.664", "Au 4.176 4.170 43.646", "Au 2.089 4.170 45.652", "Au 0.000 4.169 47.648", "Au 6.262 4.168 49.652", "Au 4.153 4.168 51.664"], "doped": ["P 4.171 6.384 8.016", "In 6.073 2.080 9.294", "P 6.257 4.173 10.761", "In 8.347 0.027 12.239", "P 8.347 2.091 13.734", "In 2.069 6.267 15.190", "P 2.082 0.002 16.666", "P 4.171 1.966 7.632", "In 6.446 6.257 9.293", "P 6.261 8.349 10.761", "In 8.347 4.155 12.239", "P 8.347 6.268 13.695", "In 2.094 2.090 15.189", "P 2.082 4.178 16.664", "P 8.348 6.140 7.632", "In 2.270 2.080 9.294", "P 2.084 4.173 10.761", "In 4.171 8.332 12.239", "P 4.170 2.091 13.695", "In 6.271 6.268 15.191", "P 6.258 0.002 16.668", "P 8.348 2.206 8.017", "In 1.896 6.257 9.293", "P 2.081 8.349 10.761", "In 4.171 4.204 12.240", "P 4.170 6.268 13.735", "In 6.246 2.089 15.191", "P 6.258 4.178 16.665", "H 4.171 7.615 7.321", "H 4.171 5.523 6.899", "H 4.171 3.371 7.413", "H 8.348 7.545 7.410", "H 8.348 3.435 7.318", "H 8.348 1.341 6.902", "In 4.170 4.181 18.140", "P 4.169 6.265 19.621", "In 6.257 2.091 21.092", "P 6.258 4.177 22.570", "In 8.346 0.001 24.038", "P 8.341 2.081 25.522", "In 2.082 6.270 26.987", "P 2.082 -0.001 28.471", "In 4.174 4.176 29.917", "In 4.169 8.352 18.144", "P 4.169 2.091 19.615", "In 6.260 6.264 21.092", "P 6.258 0.001 22.563", "In 8.341 4.176 24.054", "P 8.341 6.273 25.521", "In 2.082 2.083 26.988", "P 2.082 4.176 28.448", "In 4.141 -0.001 29.984", "In 8.347 4.175 18.140", "P 8.348 6.265 19.615", "In 2.083 2.093 21.096", "P 2.082 4.177 22.581", "In 4.171 0.000 24.038", "P 4.175 2.081 25.521", "In 6.259 6.286 27.008", "P 6.259 -0.001 28.525", "In 8.344 4.176 29.917", "In 8.348 0.005 18.144", "P 8.348 2.091 19.621", "In 2.080 6.262 21.096", "P 2.082 0.001 22.566", "In 4.175 4.177 24.054", "P 4.176 6.273 25.522", "In 6.258 2.067 27.008", "P 6.259 4.176 28.449", "In 8.376 -0.001 29.983", "P 8.387 6.235 31.424", "In 2.083 2.328 32.980", "C 2.083 4.174 34.239", "In 4.153 8.350 35.719", "P 4.131 6.235 31.425", "In 6.259 2.130 32.815", "P 6.260 4.174 34.369", "In 8.370 8.350 35.719", "Au 2.087 8.350 37.722", "Au -0.009 8.349 39.640", "Au 6.265 8.348 41.613", "Au -0.003 2.128 37.507", "Au 6.264 2.103 39.627", "Au 4.187 2.085 41.648", "Au 6.263 8.350 37.691", "Au 4.184 8.349 39.639", "Au 2.088 8.348 41.640", "Au 4.177 2.128 37.506", "Au 2.087 2.077 39.684", "Au -0.011 2.085 41.648", "P 8.388 2.116 31.424", "In 2.082 6.021 32.979", "P 2.085 8.351 34.207", "In 3.898 4.175 35.548", "P 4.131 2.117 31.424", "In 6.260 6.220 32.816", "P 6.261 8.352 34.246", "In 8.623 4.174 35.550", "Au 2.087 4.172 37.740", "Au -0.033 4.172 39.629", "Au 6.265 4.171 41.636", "Au -0.003 6.219 37.507", "Au 6.264 6.241 39.627", "Au 4.187 6.257 41.648", "Au 6.265 4.173 37.559", "Au 4.208 4.172 39.628", "Au 2.088 4.171 41.621", "Au 4.178 6.218 37.507", "Au 2.087 6.267 39.683", "Au -0.011 6.257 41.648", "Au 2.088 2.085 43.646", "Au 0.001 2.081 45.657", "Au 6.265 2.080 47.651", "Au 4.174 2.080 49.652", "Au 2.064 2.080 51.664", "Au -0.003 8.347 43.639", "Au 6.266 8.346 45.650", "Au 4.177 8.346 47.647", "Au 2.086 8.345 49.652", "Au 8.330 8.345 51.664", "Au 2.088 6.256 43.646", "Au 0.001 6.259 45.657", "Au 6.265 6.258 47.651", "Au 4.174 6.257 49.652", "Au 2.064 6.257 51.664", "Au 0.003 4.170 43.641", "Au 6.266 4.170 45.648", "Au 4.178 4.169 47.648", "Au 2.086 4.168 49.652", "Au 8.330 4.168 51.664", "Au 6.265 2.078 43.652", "Au 4.176 2.081 45.656", "Au 2.089 2.080 47.651", "Au 8.351 2.080 49.652", "Au 6.241 2.080 51.664", "Au 4.180 8.347 43.639", "Au 2.089 8.346 45.647", "Au 0.000 8.346 47.648", "Au 6.262 8.345 49.652", "Au 4.153 8.345 51.664", "Au 6.265 6.262 43.652", "Au 4.176 6.258 45.657", "Au 2.089 6.257 47.651", "Au 8.351 6.257 49.652", "Au 6.241 6.257 51.664", "Au 4.174 4.170 43.642", "Au 2.089 4.170 45.650", "Au 0.000 4.169 47.648", "Au 6.262 4.168 49.652", "Au 4.153 4.168 51.664"]}, "notes_on_the_results": {"warnings": ["On some of the other sites r²SCAN's Fermi level reaches a band edge, which limits their shifts.", "In r²SCAN a site about halfway to the interior of InP differs from the like site there by −0.21 eV, so that reference depends on its depth or its neighbours.", "In r²SCAN the segregation energy from InP changes by +0.20 eV at the lower density, so the main value isn't a lone dopant's."]}, "run_times": ["r²SCAN relaxation in our DFT code, 14 runs (150 atoms): 453 to 1,106 s each on 16 vCPUs (AMD EPYC).", "search of the dopant's sites with the learned potential PET-MAD (150 atoms): 166 s on 16 vCPUs (Intel Xeon).", "r²SCAN single point in our DFT code, 13 runs (150 atoms): 125 to 1,541 s each on 16 vCPUs (AMD EPYC).", "r²SCAN single point in our DFT code, 6 runs (150 to 300 atoms): 273 to 727 s each on 32 vCPUs (AMD EPYC).", "HSE06 single point in our DFT code, 4 runs (150 atoms): 363 to 1,137 s each on 60 vCPUs (AMD EPYC, Intel Xeon).", "HSE06 single point in our DFT code, 4 runs (150 atoms): 281 to 320 s each on 32 vCPUs (AMD EPYC).", "run in our DFT code that needed a larger machine (150 atoms): 584 s on 60 vCPUs (Intel Xeon).", "r²SCAN relaxation in our DFT code, 6 runs (300 atoms): 477 to 770 s each on 32 vCPUs (AMD EPYC).", "r²SCAN band edges of a bulk crystal in our DFT code, 2 runs (2 atoms): 6 to 7 s each on 16 vCPUs (AMD EPYC).", "HSE06 band edges of a bulk crystal in our DFT code (2 atoms): 11 s on 16 vCPUs (AMD EPYC)."]}